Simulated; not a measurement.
{"formula": "Hf3NbB4", "space_group": "Amm2", "property": "Bader charges", "method": {"name": "r²SCAN, with Bader's analysis of the density", "program": "our DFT code", "known_error": "In our tests on over 100 crystals, our DFT code's and VASP's mean charges of an element differed by 0.01 e in the median, and by about 0.3 e at most, in perchlorates, where our DFT code's match a calculation with all the electrons."}, "notes": ["Sites are numbered by element in the order of the structure's list, and are given only where an element's atoms differ by 0.05 e or more.", "A Bader charge is not an oxidation state: in a salt it's usually smaller, and in an alloy it also counts how the atoms share the space.", "Our own script averages the atoms' charges, and gives any maximum of the density on a bond between two like atoms of a non-metal or metalloid to those atoms.", "Electrons between the atoms, as in an electride, count as an atom's unless the density has a maximum there.", "The values leave out spin–orbit coupling."], "structure": {"cell": {"a": 6.392, "b": 3.447, "c": 9.075}, "sites": [["Hf", "2a", 0, 0, 0], ["Hf", "4c", 0.252, 0, 0.2884], ["Nb", "2b", 0.5, 0, 0.0031], ["B", "2a", 0, 0, 0.6981], ["B", "2b", 0.5, 0, 0.6952], ["B", "4c", 0.2529, 0, 0.5853]], "relaxed_in": "r²SCAN", "starting_structure": "a calculated one, made by putting other elements into a structure from the Materials Project or the Crystallography Open Database and relaxing it with the learned potential PET-OMat"}, "values": {"mean_charges_e": {"Hf": 1.43, "Nb": 0.79, "B": -1.27}, "charges_of_unlike_sites_e": {"B1": -1.36, "B2": -1.23, "B3": -1.24}, "mean_basin_volumes_Å3": {"Hf": 13.2, "Nb": 15.2, "B": 11.3}}, "ground_state": {"method": "r²SCAN", "program": "our DFT code", "energy_above_hull_meV_per_atom": 23, "magnetic_order": "none"}, "run_times": {"this_property": ["Our DFT code, r²SCAN single point with Bader charges (8 atoms, 864 k-points): 45 s on 4 vCPUs (AMD EPYC)."]}}